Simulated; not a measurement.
{"material": "amorphous Zr₆₃Al₂₂Cu₁₅", "nominal_atomic_percent": {"Al": 22.0, "Cu": 15.0, "Zr": 63.0}, "how_its_cells_were_made": "The learned potential PET-MAD-S 1.6 cooled 6 melts of about 100 atoms (starting temperature 2200 to 2400 K) at 24 to 26 K/ps, with its pressure corrected to DFT's, to 45% of their starting temperature, and then to 300 K in a few ps. VASP, in r²SCAN at one k-point, without spin, then relaxed each glass's atoms and volume at 0 K. So fast a quench leaves more disorder than a real glass has, and the composition may really crystallise or unmix.", "cell": "Number 3 of 6. One cell's values scatter about the glass's.", "atoms_in_the_cell": {"Al": 21, "Cu": 15, "Zr": 62}, "structure": {"method": "A learned potential's quench, relaxed in r²SCAN by VASP.", "cubic_cell_side_angstrom": 12.496, "positions_angstrom": {"Al": [[0.16, 9.14, 11.36], [10.34, 0.12, 1.69], [6.79, 6.54, 4.3], [1.41, 3.48, 4.93], [2.15, 8.46, 3.99], [5.48, 8.91, 11.84], [11.04, 4.7, 9.38], [3.04, 5.16, 0.96], [2.87, 7.72, 6.53], [11.74, 11.77, 4.02], [6.17, 7.55, 1.98], [10.31, 0.07, 8.47], [5.69, 5.04, 9.53], [0.77, 11.83, 10.92], [9.67, 6.58, 4.79], [11.78, 1.07, 12.37], [0.03, 3.86, 7.2], [2.55, 0.98, 5.26], [5.83, 1.65, 2.02], [10.85, 5.92, 0.24], [7.2, 3.65, 0.61]], "Cu": [[7.55, 10.11, 11.11], [7.86, 12.29, 10.42], [4.14, 3.1, 9.11], [2.1, 2.3, 7.4], [3.32, 7.49, 12.25], [8.61, 10.7, 0.83], [9.95, 10.69, 2.95], [11.62, 3.82, 11.58], [3.8, 7.07, 2.23], [3.44, 5.03, 10.92], [7.93, 2.8, 2.83], [11.04, 6.42, 2.7], [5.05, 8.76, 7.38], [10.68, 5.39, 6.81], [6.38, 9.98, 1.66]], "Zr": [[1.09, 7.73, 1.42], [4.5, 2.86, 12.29], [1.46, 2.93, 0.02], [3.4, 0.71, 10.34], [5.5, 4.58, 2.72], [0.58, 9.88, 6.1], [11.79, 10.25, 8.79], [3.74, 9.67, 1.63], [0.22, 1.62, 2.76], [2.14, 9.41, 8.79], [0.19, 10.81, 1.29], [7.57, 0.35, 7.9], [0.96, 6.26, 11.26], [10.33, 7.63, 10.08], [5.62, 11.93, 12.31], [8.43, 5.59, 8.1], [0.43, 6.76, 8.32], [1.51, 3.78, 9.66], [10.69, 8.2, 6.87], [7.58, 12.03, 2.9], [5.33, 10.71, 9.2], [8.19, 8.87, 3.54], [3.0, 10.22, 11.43], [5.07, 8.74, 4.41], [10.34, 11.23, 11.25], [4.39, 3.36, 5.38], [2.61, 0.21, 0.78], [7.59, 8.13, 6.5], [3.9, 7.39, 9.51], [8.75, 10.07, 8.66], [0.48, 4.77, 2.33], [12.2, 1.09, 6.16], [6.58, 1.44, 4.99], [9.67, 1.31, 4.35], [8.57, 5.01, 11.1], [10.24, 3.16, 1.37], [0.36, 6.42, 5.22], [9.57, 2.1, 10.46], [6.47, 2.25, 10.35], [6.53, 3.17, 7.54], [8.0, 4.23, 5.19], [1.93, 11.31, 3.56], [6.55, 10.95, 6.01], [3.52, 10.68, 6.13], [8.13, 1.07, 0.2], [1.77, 12.16, 8.08], [9.72, 2.67, 7.31], [12.27, 1.7, 9.52], [2.86, 5.0, 7.5], [9.73, 11.07, 5.93], [11.58, 8.79, 3.83], [4.61, 0.86, 7.37], [5.46, 6.04, 6.72], [8.21, 7.99, 12.46], [6.91, 7.66, 9.65], [5.7, 5.99, 12.22], [11.02, 3.85, 4.49], [3.16, 5.72, 4.37], [4.69, 12.04, 3.66], [3.15, 2.55, 2.68], [10.65, 8.73, 1.01], [8.51, 5.73, 2.12]]}}, "density": {"method": "The volume that VASP's r²SCAN gave after the learned potential's quench.", "known_error": "Against 31 measured amorphous metals it was 3% high on average, and its root-mean-square error in a change was 9%.", "g_per_cm3": 6.11}, "resistivity": {"method": "Calculated by the Kubo–Greenwood formula, in r²SCAN without spin, by our plane-wave PAW DFT code, at 500 eV on a shifted 3×3×3 mesh. The formula's delta function is broadened to a half-width of 0.1 eV at 1/e of its height. The conductivity is averaged over the axes. The structure is VASP's relaxed one, with no thermal motion, so the temperature enters only by the Fermi function. Spin–orbit coupling, localisation beyond the cell, and a real sample's impurities, voids and surfaces are left out.", "known_error": "It narrowly missed our bar on 93 measured amorphous metals with under 40% of Mn, Fe and Co. It was about 10% low on average, and the root-mean-square error of the logarithm was 26% (32% among films), against 53% for one constant. By a split made afterwards, the 71 that are based on transition metals give 21% against 28%, with 83% of clearly different pairs in the right order, where our bar is 85%. All ten that measure over 300 µΩ cm came out at 0.4 to 0.7 of that. Only one of the 93 held nitrogen, and none was a boride or phosphide of an early transition metal.", "at_300_k_microohm_cm": 186.0, "at_other_broadenings_microohm_cm": {"0.05 eV": 189.0, "0.2 eV": 170.0, "0.4 eV": 160.0}, "notes_on_the_results": {"cautions": ["Among the checked alloys that were calculated at 100 to 200 µΩ cm, one constant did as well as this method (22%), so a small difference from another such alloy may not be real."]}}, "density_of_states": {"method": "Our sums over the same levels, in r²SCAN without spin, by our plane-wave PAW DFT code, each broadened by exp(−x²/s²) with s = 0.15 eV, and counting both spins.", "known_error": "It wasn't checked against measurements. A measured Sommerfeld coefficient is larger than the bare one, by the electrons' coupling to vibrations and spins.", "at_the_fermi_level_per_ev_and_atom": 0.83}, "run_times": ["r²SCAN ground state and Kubo–Greenwood sums in our DFT code (98 atoms): 309 s on 16 vCPUs (AMD EPYC)."]}